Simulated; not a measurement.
{"reaction": "[Ni(NH₃)₄(H₂O)₂]²⁺ + NH₃ ⇌ [Ni(NH₃)₅(H₂O)]²⁺ + H₂O", "what": "Binding of NH₃, to give Ni(II) with 5 × ammonia, at a net charge of +2", "ligand": {"name": "ammonia", "as_a_neutral_molecule": "NH₃", "SMILES_without_its_movable_protons,_and_with_its_donors_numbered": "[NH3:1]"}, "about": "An equilibrium in water at 25 °C and infinite dilution, of the sort that decides what wet etches, cleans and polishes dissolve and keep in solution. A complex here has one central atom, and is given in its lowest form found, with whatever number of bound waters that has. Ions and ligands are crossed to fill series, so many of these species would really precipitate, polymerise or react further, or form too slowly to be seen, and none of that is considered.", "series": ["Binding of NH₃, to give M(II) with 5 × ammonia, at a net charge of +2", "Binding of L, with a charge of 0, to give Ni(II) with 5 × L, at a net charge of +2", "Binding of NH₃, to give Ni(II) with n × ammonia, at a net charge of +2"], "method": {"solvent": "There are two models of the water, both inside a continuum. The fuller one gives each solute 12 explicit outer waters, beyond any that are bound to its centre. The other has no outer waters. The continuum has no hydrogen bonds, and hydrates small or highly charged ions too weakly, so without outer waters a reaction that neutralises charge is often too favourable by many powers of ten.", "structures": "The learned potential OrbMol-v2, with a cheap continuum and corrections from DFT, searched the number of bound waters, the donors, the protons' places, the shape and the conformation. The lowest forms were then relaxed in B3LYP-D4 by PySCF, in C-PCM water with SMD's radii, with def2-SVP on H to F, def2-TZVP on heavier atoms (less the main groups' f functions), and diffuse functions on N, chalcogens and halogens. They were ranked by their free energy in ωB97M-V, the main method, less 8 kJ/mol for each bound water, which is our estimate of its gain from outer waters. The lowest was given outer waters, as were any close second and any likely form with one or two more bound waters, which may last only among outer ones. The lowest of those was then taken, by that method and the potential's vibrations, or by DFT's own where those were in doubt. It's used in every method. The model with no outer waters uses the form from which that cluster was begun, which needn't be its own lowest. Except under its clusters, a species is described below as it is with no outer waters.", "outer_waters": "The learned potential searched about 250 arrangements of the outer waters on that form, and B3LYP-D4 relaxed the whole of the likeliest cluster in which the solute keeps its protons and ligands. Its vibrations are from one-sided differences of DFT's forces, less the potential's estimate of their anharmonic error. A solute X has the chemical potential of X(H₂O)₁₂, less that of (H₂O)₁₂ at a twelfth of the liquid's concentration. One minimum so stands for the liquid's many arrangements. Bound waters may come off as it relaxes, which leaves more than 12 outer ones, and those further ones are subtracted at water's own chemical potential. The solute's conformation isn't searched again among the waters, so it may keep an inner hydrogen bond that they would really open. A free ligand, or an ion with only water's ligands, usually has the mean of two or three independent searches. Any CCSD(T) value with outer waters is ωB97M-V's, plus what CCSD(T) changes in the reaction without them, in which each proton is for this counted as H₃O⁺ less H₂O. There is none if a species has another form among the waters.", "free_energies": "All methods share the terms for nuclear motion: a rigid rotor with B3LYP-D4's unscaled harmonic vibrations, from differences of its forces, with Grimme's free-rotor entropy for modes under about 100 cm⁻¹. Small imaginary wavenumbers, which waters' nearly free turns often give, count as real. The terms include the spin's multiplicity and the symmetry number, which for a complex and its clusters is that of its donors on the nearest ideal polyhedron, halved if it's chiral and its ligand isn't. A linear complex has the whole molecule's, if that is larger. Other forms, conformers and orbital degeneracy aren't counted. Solutes are at 1 mol/L, and water is the pure liquid.", "energies": "Final energies are single points by PySCF, in the def2-TZVPD basis with density fitting, in SMD's continuum of water at 25 °C, with SMD18's radii for Br and I and at least 2 Å for each metal. Elements past Kr have def2's scalar-relativistic core potentials, and there is no other relativity, no spin–orbit coupling and no counterpoise correction. The second continuum is C-PCM, with 1.2 times the van der Waals radii (1.32 Å for H, and at least 2.4 Å for metals) and no surface tensions. The values in a vacuum are on the same structures. There most ions with two or more negative charges don't bind their last electrons, which only the basis holds in. Open shells are unrestricted. Several fillings of the centre's open shell were tried where its levels lie close. ", "water": "With outer waters, a water molecule's chemical potential is the step from (H₂O)₁₂ to (H₂O)₁₃, by the means of about 16 searches of each. Without them, it's that of one molecule in the continuum, at 55.34 mol/L.", "properties": "Charges, spins and Wiberg's bond orders are of ωB97M-V's orbitals in SMD, in intrinsic atomic orbitals that are built on the free atoms' Hartree–Fock orbitals. The frontier levels are that calculation's too, where the lowest empty one is often a diffuse state, and the dipole is about the centre of mass.", "tests": "Of 464 species that were searched again with twice the starts, 13 came out over 14 kJ/mol lower with outer waters, which is 2.5 powers of ten in a constant, and 13 as much higher. The largest fall was 25 kJ/mol. Of 925 searches of outer waters on ions that had several, 1 ended over 25 kJ/mol above their middle one, or the lower of two. Such a stray is left out, but wouldn't be noticed in a complex with a ligand, which nearly always has only one. In 189 reactions with no outer waters, ωB97M-V/def2-QZVPPD was 2.9 kJ/mol from the main method on average (4.2% of their free energies' mean size). In 189 reactions with no outer waters, ωB97M-V by Psi4 was 0.9 kJ/mol from the main method on average (1.3% of their free energies' mean size).", "runs": "The runs below include those on rival forms, whose warnings needn't apply to the forms that are used."}, "results": [{"model": "with 12 outer waters", "equation": "[Ni(NH₃)₄(H₂O)₂]²⁺ + NH₃ ⇌ [Ni(NH₃)₅(H₂O)]²⁺ + H₂O", "known_error": "Against 553 binding constants that were measured, or follow from measured constants, ωB97M-V's values with 12 outer waters were 2.5 powers of ten off on average (50% of their mean size), with a mean error of +1.8. The other methods' average misses were: PBE0-D3(BJ) 3.3, r²SCAN-D4 2.9, CCSD(T) 2.5 (on 131). Between like-charged cases that differ only in the ion or the ligand, the 2741 changes were off by 67% of their measured mean size, and 92% of the 1754 of a power of ten or more had the right sign. Within one oxidation state, the 2708 changes were off by 67% of their measured mean size, and 92% of the 1736 of a power of ten or more had the right sign. The check of ωB97M-V, whose marks were 2 powers of ten, 50% and 85%, was missed. For the 270 with a ligand that we class, like this one, as binding by one donor, the mean error was +0.3, with a standard deviation of 1.9. For the 78 with this case's charges, the mean error was +2.4, with a standard deviation of 1.8. For the 43 with this ion, the mean error was +3.4, with a standard deviation of 2.5. For the 23 with this ligand, the mean error was +1.3, with a standard deviation of 1.1.", "scatter": "Independent searches of one solute's outer waters scatter by about 6 kJ/mol, which here is a standard deviation of about 1.5 in the value.", "log₁₀ K of binding": {"ωB97M-V": 3.8, "PBE0-D3(BJ)": 4.4, "r²SCAN-D4": 4.4}, "agreement": "The 3 methods agree in sign, and span 0.6, or 16% of ωB97M-V's value. They share the structures and the model of the water, whose errors aren't in that spread."}, {"model": "with no outer waters", "equation": "[Ni(NH₃)₄(H₂O)₂]²⁺ + NH₃ ⇌ [Ni(NH₃)₅(H₂O)]²⁺ + H₂O", "known_error": "Against 553 binding constants that were measured, or follow from measured constants, ωB97M-V's values with no outer waters were 9.3 powers of ten off on average (185% of their mean size), with a mean error of +9.3. The other methods' average misses were: PBE0-D3(BJ) 10.0, r²SCAN-D4 10.1, LC-ωPBE-D3(BJ) 10.4, CCSD(T) 9.1 (on 188). Between like-charged cases that differ only in the ion or the ligand, the 2741 changes were off by 121% of their measured mean size, and 93% of the 1754 of a power of ten or more had the right sign. Within one oxidation state, the 2708 changes were off by 120% of their measured mean size, and 93% of the 1736 of a power of ten or more had the right sign. The check of ωB97M-V, whose marks were 2 powers of ten, 50% and 85%, was missed. For the 270 with a ligand that we class, like this one, as binding by one donor, the mean error was +6.9, with a standard deviation of 5.1. For the 78 with this case's charges, the mean error was +4.3, with a standard deviation of 3.5. For the 43 with this ion, the mean error was +9.3, with a standard deviation of 5.4. For the 23 with this ligand, the mean error was +3.0, with a standard deviation of 1.5.", "log₁₀ K of binding": {"ωB97M-V": 3.3, "PBE0-D3(BJ)": 3.7, "r²SCAN-D4": 3.5, "LC-ωPBE-D3(BJ)": 3.9}, "agreement": "The 4 methods agree in sign, and span 0.6, or 18% of ωB97M-V's value. They share the structures and the model of the water, whose errors aren't in that spread.", "in_another_continuum": {"ωB97M-V in C-PCM": 3.1}}], "free_energy's_parts_kJ_per_mol": {"ωB97M-V energy in a vacuum": -36.7, "ωB97M-V SMD solvation": 6.1, "B3LYP-D4 nuclear motion, with spin and symmetry": 11.8, "total with no outer waters": -18.8, "ωB97M-V change to the model with outer waters": -2.8, "total with 12 outer waters": -21.6}, "species": [{"species": "[Ni(NH₃)₄(H₂O)₂]²⁺", "spin": "triplet", "spins_tried": ["triplet", "singlet"], "ωB97M-V_⟨S²⟩": 2.004, "coordination_number": 6, "shape": "octahedral", "opposite_each_other": ["H₂O and NH₃", "H₂O and NH₃", "NH₃ and NH₃"], "bonds_to_the_centre": [{"donor": "NH₃", "B3LYP-D4_lengths_Å": [2.108, 2.108, 2.112, 2.115], "ωB97M-V_bond_orders": [0.22, 0.22, 0.21, 0.21]}, {"donor": "H₂O", "B3LYP-D4_lengths_Å": [2.201, 2.202], "ωB97M-V_bond_orders": [0.12, 0.12]}], "ωB97M-V_charges_e": {"Ni": 1.33, "NH₃, on average": 0.13, "H₂O, on average": 0.08}, "ωB97M-V_spin_on_the_centre": 1.73, "most_positive_proton": {"on": "O", "ωB97M-V_charge_e": 0.427, "B3LYP-D4_bond_length_Å": 0.971}, "ωB97M-V_levels_eV": {"highest filled": -9.534, "lowest empty": 0.589}, "ωB97M-V_dipole_D": 3.49, "ωB97M-V_SMD_solvation_energy_kJ_per_mol": -828.6, "B3LYP-D4_zero_point_energy_kJ_per_mol": 529.1, "symmetry_number": 2, "searched": {"relaxations by the learned potential": 880, "constitutions ranked by DFT": 15, "forms that DFT began to relax": 17}, "other_forms": [{"form": "[Ni(NH₃)₄(H₂O)]²⁺", "spin": "triplet", "shape": "square pyramidal", "donors": {"NH₃": 4, "H₂O": 1}, "free_energy_above_it_with_no_outer_waters_kJ_per_mol": {"ωB97M-V": 16.4, "PBE0-D3(BJ)": 11.2, "r²SCAN-D4": 17.2, "LC-ωPBE-D3(BJ)": 9.1}}, {"form": "[Ni(NH₃)₄]²⁺", "spin": "singlet", "shape": "square planar", "donors": {"NH₃": 4}, "free_energy_above_it_with_no_outer_waters_kJ_per_mol": {"ωB97M-V": 52.1, "PBE0-D3(BJ)": 46.5, "r²SCAN-D4": 40.4, "LC-ωPBE-D3(BJ)": 19.1}}], "its_clusters_with_outer_waters": [{"hydrogen_bonds_given_to_the_outer_waters": 7, "hydrogen_bonds_taken_from_them": 2, "ωB97M-V_charge_on_them_e": 0.26, "B3LYP-D4_bonds_to_the_centre_Å": {"NH₃": [2.112, 2.117, 2.12, 2.123], "H₂O": [2.191, 2.198]}, "ωB97M-V_chemical_potential_less_that_with_no_outer_waters_kJ_per_mol": 8.5}]}, {"species": "NH₃", "spin": "singlet", "most_positive_proton": {"on": "N", "ωB97M-V_charge_e": 0.304, "B3LYP-D4_bond_length_Å": 1.023}, "ωB97M-V_most_negative_donor's_charge_e": -0.91, "ωB97M-V_levels_eV": {"highest filled": -10.225, "lowest empty": 1.528}, "ωB97M-V_dipole_D": 2.06, "ωB97M-V_SMD_solvation_energy_kJ_per_mol": -13.8, "B3LYP-D4_zero_point_energy_kJ_per_mol": 88.7, "symmetry_number": 3, "searched": {"relaxations by the learned potential": 88, "constitutions ranked by DFT": 1, "forms that DFT began to relax": 1}, "its_clusters_with_outer_waters": [{"hydrogen_bonds_given_to_the_outer_waters": 0, "hydrogen_bonds_taken_from_them": 1, "ωB97M-V_charge_on_them_e": -0.11, "ωB97M-V_chemical_potential_less_that_with_no_outer_waters_kJ_per_mol": 13.4}, {"hydrogen_bonds_given_to_the_outer_waters": 0, "hydrogen_bonds_taken_from_them": 1, "ωB97M-V_charge_on_them_e": -0.12, "ωB97M-V_chemical_potential_less_that_with_no_outer_waters_kJ_per_mol": 7.4}, {"hydrogen_bonds_given_to_the_outer_waters": 1, "hydrogen_bonds_taken_from_them": 1, "ωB97M-V_charge_on_them_e": -0.1, "ωB97M-V_chemical_potential_less_that_with_no_outer_waters_kJ_per_mol": 12.0}]}, {"species": "[Ni(NH₃)₅(H₂O)]²⁺", "spin": "triplet", "spins_tried": ["triplet", "singlet"], "ωB97M-V_⟨S²⟩": 2.004, "coordination_number": 6, "shape": "octahedral", "opposite_each_other": ["H₂O and NH₃", "NH₃ and NH₃", "NH₃ and NH₃"], "bonds_to_the_centre": [{"donor": "NH₃", "B3LYP-D4_lengths_Å": [2.125, 2.134, 2.136, 2.136, 2.139], "ωB97M-V_bond_orders": [0.21, 0.2, 0.2, 0.2, 0.2]}, {"donor": "H₂O", "B3LYP-D4_lengths_Å": [2.239], "ωB97M-V_bond_orders": [0.11]}], "ωB97M-V_charges_e": {"Ni": 1.32, "NH₃, on average": 0.12, "H₂O": 0.07}, "ωB97M-V_spin_on_the_centre": 1.72, "most_positive_proton": {"on": "O", "ωB97M-V_charge_e": 0.425, "B3LYP-D4_bond_length_Å": 0.97}, "ωB97M-V_levels_eV": {"highest filled": -9.189, "lowest empty": 0.681}, "ωB97M-V_dipole_D": 2.11, "ωB97M-V_SMD_solvation_energy_kJ_per_mol": -805.6, "B3LYP-D4_zero_point_energy_kJ_per_mol": 562.9, "symmetry_number": 4, "searched": {"relaxations by the learned potential": 880, "constitutions ranked by DFT": 8, "forms that DFT began to relax": 13}, "other_forms": [{"form": "[Ni(NH₃)₅]²⁺", "spin": "triplet", "shape": "square pyramidal", "donors": {"NH₃": 5}, "free_energy_above_it_with_no_outer_waters_kJ_per_mol": {"ωB97M-V": 16.1, "PBE0-D3(BJ)": 9.1, "r²SCAN-D4": 16.5, "LC-ωPBE-D3(BJ)": 6.9}}], "B3LYP-D4_harmonic_wavenumbers_cm⁻¹": "34i 24i 29 35 67 77 122 137 141 163 168 173 188 193 204 214 262 319 340 340 361 409 489 498 509 531 546 573 578 580 591 592 609 1182 1186 1190 1194 1199 1588 1589 1590 1591 1592 1594 1595 1595 1596 1598 1601 3452 3453 3453 3454 3455 3566 3567 3567 3567 3568 3568 3568 3569 3570 3570 3758 3834", "B3LYP-D4_atoms_Å": "Ni 0.000 0.000 0.000; N -0.423 -1.065 -1.800; H 0.346 -1.030 -2.474; H -0.600 -2.054 -1.611; H -1.249 -0.707 -2.285; N 0.429 0.967 1.855; H 1.280 1.532 1.807; H 0.570 0.294 2.613; H -0.318 1.595 2.160; N -2.096 0.145 0.389; H -2.336 0.947 0.976; H -2.641 0.241 -0.471; H -2.458 -0.683 0.869; N 2.094 -0.318 -0.302; H 2.518 0.436 -0.847; H 2.294 -1.185 -0.807; H 2.615 -0.368 0.576; N 0.034 1.857 -1.032; H -0.871 2.334 -1.005; H 0.275 1.747 -2.020; H 0.717 2.507 -0.636; O -0.062 -1.969 1.064; H -0.499 -1.908 1.928; H 0.813 -2.340 1.261", "its_clusters_with_outer_waters": [{"hydrogen_bonds_given_to_the_outer_waters": 3, "hydrogen_bonds_taken_from_them": 1, "ωB97M-V_charge_on_them_e": 0.14, "B3LYP-D4_bonds_to_the_centre_Å": {"NH₃": [2.137, 2.138, 2.143, 2.145, 2.149], "H₂O": [2.15]}, "ωB97M-V_chemical_potential_less_that_with_no_outer_waters_kJ_per_mol": 7.6}], "the_first_cluster's_B3LYP-D4_atoms_Å": "Ni 0.000 0.000 0.000; N -0.290 -0.750 -1.986; H 0.577 -0.766 -2.527; H -0.641 -1.709 -1.974; H -0.964 -0.198 -2.521; N 0.251 0.687 2.021; H -0.370 1.470 2.240; H 1.202 1.007 2.217; H 0.044 -0.046 2.703; N -2.117 -0.023 0.349; H -2.508 0.905 0.522; H -2.641 -0.422 -0.432; H -2.343 -0.594 1.167; N 2.124 -0.105 -0.211; H 2.416 -0.551 -1.086; H 2.542 -0.647 0.547; H 2.562 0.818 -0.185; N -0.048 2.002 -0.748; H -0.953 2.235 -1.165; H 0.654 2.151 -1.477; H 0.128 2.705 -0.027; O -0.011 -2.044 0.669; H -0.217 -2.193 1.627; H 0.775 -2.615 0.479; O 1.541 -4.340 3.013; H 2.193 -4.045 3.666; H 0.753 -3.764 3.157; O -0.707 -2.716 3.182; H -0.857 -1.995 3.837; H -1.595 -3.070 2.932; O 1.960 -3.854 0.327; H 1.995 -4.077 1.287; H 2.850 -3.534 0.043; O 4.268 -2.898 -0.790; H 4.701 -2.195 -0.282; H 3.813 -2.432 -1.534; O 0.178 -4.875 -1.534; H 0.834 -4.592 -0.857; H -0.668 -4.478 -1.224; O -3.662 -2.129 -2.123; H -3.223 -1.423 -2.622; H -4.315 -1.668 -1.544; O -3.047 -3.741 2.137; H -2.790 -3.679 1.183; H -3.825 -3.170 2.227; O -2.021 -3.523 -0.412; H -1.331 -2.901 -0.073; H -2.575 -2.999 -1.040; O -5.464 -0.998 -0.362; H -5.113 -0.199 0.062; H -6.312 -0.718 -0.743; O 1.072 -3.540 -3.726; H 0.310 -3.104 -4.136; H 0.700 -4.026 -2.941; O -1.080 -0.681 5.018; H -1.486 0.106 4.621; H -0.233 -0.363 5.370; O 2.830 -1.683 -2.791; H 3.356 -1.380 -3.546; H 2.196 -2.352 -3.162"}], "run_times": ["a search by a learned potential (OrbMol-v2, with a cheap continuum), with single points by B3LYP-D4 in C-PCM water in PySCF, 4 runs (20 to 24 atoms): 111 to 158 s each on 16 vCPUs (AMD EPYC).", "relaxation of the likeliest forms by B3LYP-D4 in C-PCM water, in PySCF, 6 runs (17 to 24 atoms): 164 to 704 s each on 8 vCPUs (AMD EPYC, Intel Xeon).", "a search by a learned potential (OrbMol-v2, with a cheap continuum), with single points and forces by B3LYP-D4 in C-PCM water in PySCF, 4 runs (23 to 24 atoms): 189 to 238 s each on 16 vCPUs (AMD EPYC, Intel Xeon).", "a search by a learned potential (OrbMol-v2, with a cheap continuum), with single points by B3LYP-D4 in C-PCM water in PySCF, 2 runs (3 to 4 atoms): 18 to 19 s each on 8 vCPUs (AMD EPYC, Intel Xeon).", "relaxation of the likeliest forms by B3LYP-D4 in C-PCM water, in PySCF, 2 runs (3 to 4 atoms): 17 to 23 s each on 4 vCPUs (AMD EPYC).", "vibrations by B3LYP-D4 in C-PCM water, in PySCF, 2 runs (3 to 4 atoms): 5 to 7 s each on 4 vCPUs (AMD EPYC).", "def2-TZVPD single points in PySCF, in four functionals in SMD water, and in ωB97M-V also in C-PCM and a vacuum, 12 runs (3 to 24 atoms): 11 to 748 s each on 4 vCPUs (AMD EPYC, Intel Xeon).", "vibrations by B3LYP-D4 in C-PCM water, in PySCF, 5 runs (17 to 24 atoms): 168 to 637 s each on 16 vCPUs (AMD EPYC, Intel Xeon).", "a search of outer waters by a learned potential (OrbMol-v2, with a cheap continuum), 5 runs (40 to 60 atoms): 514 to 1,018 s each on 32 vCPUs (AMD EPYC, Intel Xeon).", "relaxation with outer waters by B3LYP-D4 in C-PCM water, in PySCF, 5 runs (40 to 60 atoms): 252 to 1,964 s each on 16 vCPUs (AMD EPYC, Intel Xeon).", "vibrations with outer waters by B3LYP-D4 in C-PCM water, in PySCF, 11 runs (40 to 60 atoms): 763 to 2,649 s each on 32 vCPUs (AMD EPYC, Intel Xeon).", "def2-TZVPD single points in PySCF, in three functionals in SMD water, 2 runs (59 to 60 atoms): 1,503 to 1,924 s each on 16 vCPUs (AMD EPYC).", "def2-TZVPD single points in PySCF, in three functionals in SMD water, 3 runs (40 atoms): 663 to 699 s each on 8 vCPUs (AMD EPYC)."]}